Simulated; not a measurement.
{"formula": "HgGeSe", "space_group": "P3m1", "property": "effective masses", "method": {"name": "r²SCAN+rVV10 without spin–orbit coupling or phonons, as the bare bands' conductivity masses, averaged over each edge's carriers at 300 K", "program": "The DFT code and BoltzTraP2 26.3.1", "known_error": "In our tests against HSE06 with spin–orbit coupling, r²SCAN's mean masses were 8% off for the electrons of 12 semiconductors and 13% off for the holes of nine, which were mostly too light."}, "notes": ["A carrier's mass is the harmonic mean over directions.", "The distance to the next band is the least at one k-point, among the states within 0.1 eV of the edge.", "Spin–orbit coupling on its heavy atoms can change the masses markedly.", "Coordinates of k are in the reciprocal axes of the conventional cell.", "The remaining notes are on the crystal's structure and ground state.", "With spin–orbit coupling a gap in r²SCAN+rVV10 is usually too narrow, so it needn't be nearer the real one than the gap without."], "caution": "The crystal's structure or ground state is in some doubt; see the notes after the results.", "values": {"electron_mass_mₑ": 0.23, "electron_masses_by_direction_mₑ": {"in the ab plane": 0.2, "along c": 0.28}, "electron_density_of_states_mass_mₑ": 0.69, "effective_density_of_conduction_states_at_300_K_per_cm3": 1.4e+19, "conduction_bottom_at": "M", "distance_to_the_next_conduction_band_eV": 1.55, "hole_mass_mₑ": 0.29, "hole_masses_by_direction_mₑ": {"in the ab plane": 2.3, "along c": 0.1}, "hole_density_of_states_mass_mₑ": 1.3, "effective_density_of_valence_states_at_300_K_per_cm3": 3.8e+19, "valence_top_at": "near k = (0.04, 0, 0)", "distance_to_the_next_valence_band_eV": 1.49}, "structure": {"cell": {"a": 3.623, "c": 7.21}, "sites": [["Hg", "1a", 0, 0, 0], ["Ge", "1b", "1/3", "2/3", 0.3781], ["Se", "1c", "2/3", "1/3", 0.5767]], "relaxed_in": "r²SCAN+rVV10", "starting_structure": "a calculated one from the Alexandria database"}, "ground_state": {"method": "r²SCAN+rVV10", "program": "dft", "energy_above_hull_meV_per_atom": 97, "magnetic_order": "none"}, "notes_on_the_results": {"notes": ["The remaining notes are on the crystal's structure and ground state.", "Another structure of this formula, one from Alexandria in space group P2_1/m, lies 25 meV per atom below the crystal.", "In r²SCAN+rVV10, a gap as narrow as this crystal's is often half the real one, or less."]}, "run_times": {"this_property": ["r²SCAN+rVV10 single point with band energies, 6 runs (3 atoms, 375 k-points): from 9 s (bands at 1 k-point) to 22 s (bands at 320 k-points) on 4 vCPUs (AMD EPYC), summing to 97 s.", "BoltzTraP2, band interpolation and Boltzmann transport (3 atoms, 2 bands, 578 irreducible k-points): 10 s on 4 vCPUs (Intel Xeon).", "Together these used 7.1 vCPU-minutes."]}}